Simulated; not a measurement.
{"material": "amorphous SiO₂/largely crystalline HfO₂ with an oxide layer of 50% P and 50% Tc", "family": "dipole layers between amorphous silica and largely crystalline hafnia", "design": {"dopant": "P", "codopant": "Tc", "share": 50}, "added_cations_1e14_per_cm2": {"P": 3.63, "Tc": 3.63}, "method": "Learned potentials made this structure. NEP89 quenched the two films, and PET-MAD relaxed them, and then, with every mass set to 25 u, melted the middle of the stack at 5000 K, held it at 3200 K for 4.5 ps, cooled it to 1400 K in 9 ps and then to 100 K, and relaxed it. r²SCAN at 500 eV (PAW, Γ point, dipole correction) then relaxed it for up to 12 steps, towards 0.12 eV/Å. Atoms tagged 0 stayed where the potentials put them, and those tagged 2 moved as one body. The undoped stacks' and crystalline oxides' values were calculated beforehand in the DFT code, with the same PAW files. A threshold shift is the vacuum step of a blank, which is the same stack with a layer of HfO₂, less this stack's. In trials with P alone, no chain of bonds joined the silica to the hafnia in 3 of 16 cells. The shift of such a cell is that of two separate faces with the oxide between them, and not of a bonded gate stack. In trials with Tc alone, no chain of bonds joined the silica to the hafnia in 8 of 11 cells. The shift of such a cell is that of two separate faces with the oxide between them, and not of a bonded gate stack.", "check_against_measurements": "This method missed its check: for six elements, differences between mean shifts were 0.32 V off, where 0.25 was allowed and predicting no change gives 0.44. That supports a large change's direction, and not its size. The other quantities are unchecked. No measured shift was compared for P. No measured shift was compared for Tc.", "limits": "There is no silicon channel, gate metal or fixed charge, and the layer was put at the interface by hand. The potentials have no explicit long-range electrostatics. PET-MAD's energies favour large dipoles more than r²SCAN's do, so it probably exaggerates differences between layers. The slab's free faces can set its gap. The melt's height is fixed by an assumed volume for each oxide, which the added thickness mostly repeats.", "note": "This is one small glass. Its step scatters from glass to glass by 0.6 to 1.2 V, depending on the layer, so only the mean of many is a prediction. A state's shares are as the DFT code divides it among the atoms, and another division would give other shares.", "zero_of_the_shifts": "The blank only adds HfO₂ to HfO₂, which should shift nothing, yet its vacuum step lies 0.26 ± 0.05 V from that of the stack with no layer, for an unknown cause. So the zero of these shifts is unsure by about that much, and those from the blank were mostly more negative than the measured ones.", "r2SCAN": {"vacuum_step_hafnia_less_silica_eV": 0.18, "slab_gap_eV": 1.113, "highest_filled_state_shares": {"Si": 0.0, "O": 0.95, "Hf": 0.05, "Tc": 0.0, "P": 0.0}, "lowest_empty_state_shares": {"Si": 0.0, "O": 0.48, "Hf": 0.03, "Tc": 0.49, "P": 0.0}, "threshold_shift_V": -1.573, "largest_force_left_eV_per_angstrom": 0.116, "dopants": {"P": {"effective_coordination_number": 3.84, "oxygen_bond_angstrom": 1.539, "share_of_its_oxygens_on_Si": 0.31, "share_of_its_oxygens_on_Hf": 0.5}, "Tc": {"effective_coordination_number": 4.02, "oxygen_bond_angstrom": 1.735, "share_of_its_oxygens_on_Si": 0.06, "share_of_its_oxygens_on_Hf": 0.53}}, "Si_O_Si_bridges": 45, "oxygens_on_one_Si": 6, "O_O_bonds": 0}, "structure_from_the_learned_potentials": {"cell_angstrom": [10.5, 10.5, 31.0], "elements": "Si O O O O O O O O O Si Si O Si O O O O O Si O O Si Si Si O O Si O O O O O Si Si Si Si O O O Si O Si O O Si O Si O O O O O O O Si Si O O Si O Si Si O O Si O O O O O Si Hf Hf O Hf Hf O O O Hf O Hf O O O O O O O O O O O Hf Hf O O O O O O O O O O O Hf O O O Hf O Hf Hf O Hf O O Hf O Hf Hf O O Hf O O Hf O O Hf Hf O Hf O O O Hf O Hf O O Hf Tc O O O O O O O O O O O O O O Tc O P O O O O O Tc O Tc P P O P O O", "tags": "01001000000011111010000110011010001111010101011010101011001001100001111011121212221222222221112211222112122112121211121212221112211121211112122111111111111111111111111111111111", "positions_angstrom": [[1.001, 0.464, 6.076], [0.662, 9.352, 9.964], [0.733, 9.462, 5.45], [10.414, 1.648, 5.735], [2.633, 8.801, 11.613], [9.079, 9.995, 8.414], [3.467, 5.588, 7.289], [7.79, 6.24, 5.088], [2.524, 7.428, 5.463], [0.857, 7.606, 7.401], [3.625, 1.691, 6.54], [9.263, 5.832, 5.671], [7.348, 4.095, 12.198], [4.075, 9.459, 11.384], [5.338, 2.566, 12.567], [3.716, 3.616, 18.293], [7.108, 6.594, 11.506], [1.061, 4.887, 7.638], [1.558, 2.815, 19.923], [0.24, 6.236, 8.031], [2.949, 3.075, 7.027], [9.174, 3.035, 7.768], [0.988, 7.881, 5.799], [7.894, 5.226, 11.191], [2.76, 4.338, 11.09], [4.939, 6.402, 5.14], [7.831, 2.153, 5.71], [9.244, 1.618, 10.798], [0.148, 6.406, 9.603], [4.55, 7.909, 7.221], [4.893, 1.781, 10.054], [6.599, 3.22, 7.768], [0.977, 0.293, 7.682], [2.572, 4.368, 7.901], [6.256, 3.672, 13.262], [0.057, 10.444, 8.942], [0.242, 6.114, 11.185], [7.38, 8.93, 10.222], [10.41, 6.859, 5.079], [5.289, 8.48, 11.813], [3.802, 6.824, 6.256], [8.049, 2.331, 10.012], [9.294, 2.764, 6.144], [7.828, 4.774, 9.612], [5.089, 1.95, 5.872], [6.346, 7.81, 10.789], [3.852, 5.277, 11.934], [7.906, 3.385, 8.745], [2.936, 4.313, 9.48], [3.947, 0.714, 7.774], [4.04, 0.395, 12.135], [9.305, 6.053, 7.295], [10.437, 1.34, 9.762], [6.349, 5.993, 7.25], [1.366, 5.004, 11.476], [4.292, 1.88, 11.568], [7.565, 9.588, 8.744], [6.233, 4.165, 5.314], [0.441, 7.54, 11.91], [6.339, 5.727, 5.644], [6.504, 0.295, 8.519], [4.955, 0.526, 9.01], [1.04, 8.983, 11.5], [2.498, 0.951, 5.629], [7.126, 8.416, 7.725], [6.422, 2.822, 6.181], [9.533, 4.225, 5.419], [9.402, 5.415, 11.666], [5.594, 7.142, 9.515], [2.962, 2.809, 11.571], [4.363, 9.748, 9.804], [5.906, 7.376, 7.956], [1.821, 8.606, 21.683], [8.932, 0.25, 21.388], [0.336, 0.069, 19.076], [8.911, 6.884, 25.492], [3.734, 7.738, 18.513], [1.908, 8.139, 23.908], [5.164, 8.737, 20.155], [1.911, 0.164, 24.103], [3.66, 9.551, 24.392], [5.41, 8.139, 23.91], [6.096, 10.149, 18.356], [0.164, 5.734, 25.916], [3.66, 2.928, 25.863], [8.911, 5.412, 24.106], [0.16, 8.174, 25.865], [5.409, 2.888, 23.907], [7.156, 2.926, 25.862], [7.16, 8.177, 25.868], [3.662, 0.488, 25.917], [0.63, 6.784, 15.402], [2.374, 8.536, 19.84], [5.079, 2.156, 21.319], [3.661, 4.299, 24.392], [0.16, 9.549, 24.394], [4.027, 7.06, 13.845], [10.322, 1.501, 21.919], [0.161, 2.926, 25.861], [7.16, 0.487, 25.921], [1.911, 2.889, 23.907], [4.793, 6.124, 19.429], [7.086, 6.82, 21.701], [3.661, 5.737, 25.919], [6.169, 3.69, 19.493], [8.91, 8.139, 23.91], [5.412, 0.163, 24.102], [9.688, 9.156, 18.174], [3.805, 9.359, 22.292], [5.409, 5.413, 24.103], [3.164, 4.043, 22.178], [7.16, 9.549, 24.396], [5.393, 4.938, 13.806], [1.912, 6.884, 25.49], [4.484, 0.222, 20.869], [4.219, 2.088, 15.267], [2.635, 6.966, 15.49], [8.91, 0.162, 24.107], [8.258, 2.142, 20.236], [5.411, 1.634, 25.49], [7.576, 9.382, 22.277], [8.91, 1.635, 25.492], [5.41, 6.884, 25.492], [7.159, 5.738, 25.916], [3.344, 6.889, 21.85], [1.89, 5.445, 21.622], [6.471, 0.444, 20.168], [0.161, 0.487, 25.917], [1.912, 1.636, 25.49], [0.449, 4.193, 22.246], [9.701, 3.988, 19.057], [5.247, 7.614, 21.799], [7.159, 4.3, 24.392], [4.045, 0.488, 18.969], [0.162, 4.3, 24.391], [1.669, 5.27, 19.596], [1.166, 2.614, 17.619], [9.039, 8.911, 20.195], [8.844, 7.751, 21.84], [1.913, 5.414, 24.1], [1.532, 2.397, 21.923], [3.656, 8.178, 25.862], [8.91, 2.888, 23.908], [2.015, 1.04, 18.87], [5.808, 1.609, 15.388], [0.453, 7.02, 21.688], [6.849, 2.902, 14.59], [9.964, 2.023, 12.252], [6.141, 1.342, 17.077], [0.479, 10.152, 12.516], [9.135, 0.399, 14.153], [2.304, 9.039, 15.004], [2.123, 8.292, 17.238], [8.97, 5.493, 15.916], [5.884, 4.732, 17.028], [7.907, 9.732, 17.76], [9.856, 7.211, 17.589], [8.733, 0.217, 11.546], [10.49, 9.472, 22.253], [5.091, 4.59, 18.494], [0.68, 5.155, 17.141], [3.998, 5.583, 13.489], [7.116, 3.975, 22.04], [2.882, 5.035, 14.354], [3.573, 6.296, 17.066], [0.196, 9.613, 16.422], [7.396, 1.406, 22.462], [0.782, 4.041, 18.581], [5.967, 0.16, 14.592], [6.846, 2.481, 21.229], [10.134, 6.207, 16.437], [1.72, 9.534, 16.338], [4.999, 8.783, 17.49], [9.685, 0.516, 12.82], [2.34, 0.299, 16.915], [2.467, 0.736, 21.033]]}, "structure_after_r2SCAN": {"cell_angstrom": [10.5, 10.5, 31.0], "elements": "Si O O O O O O O O O Si Si O Si O O O O O Si O O Si Si Si O O Si O O O O O Si Si Si Si O O O Si O Si O O Si O Si O O O O O O O Si Si O O Si O Si Si O O Si O O O O O Si Hf Hf O Hf Hf O O O Hf O Hf O O O O O O O O O O O Hf Hf O O O O O O O O O O O Hf O O O Hf O Hf Hf O Hf O O Hf O Hf Hf O O Hf O O Hf O O Hf Hf O Hf O O O Hf O Hf O O Hf Tc O O O O O O O O O O O O O O Tc O P O O O O O Tc O Tc P P O P O O", "tags": "01001000000011111010000110011010001111010101011010101011001001100001111011121212221222222221112211222112122112121211121212221112211121211112122111111111111111111111111111111111", "positions_angstrom": [[1.001, 0.464, 6.076], [0.663, 9.358, 9.961], [0.733, 9.462, 5.45], [10.414, 1.648, 5.735], [2.632, 8.736, 11.559], [9.079, 9.995, 8.414], [3.467, 5.588, 7.289], [7.79, 6.24, 5.088], [2.524, 7.428, 5.463], [0.857, 7.606, 7.401], [3.625, 1.691, 6.54], [9.263, 5.832, 5.671], [7.419, 4.006, 12.142], [4.073, 9.41, 11.358], [5.384, 2.459, 12.505], [4.075, 3.059, 18.186], [7.159, 6.568, 11.502], [1.061, 4.887, 7.638], [1.829, 2.347, 19.729], [0.24, 6.236, 8.031], [2.949, 3.075, 7.027], [9.174, 3.035, 7.768], [0.988, 7.881, 5.799], [7.942, 5.194, 11.191], [2.819, 4.313, 11.071], [4.939, 6.402, 5.14], [7.831, 2.153, 5.71], [9.243, 1.613, 10.8], [0.161, 6.404, 9.603], [4.55, 7.909, 7.221], [4.862, 1.757, 10.035], [6.599, 3.22, 7.768], [0.977, 0.293, 7.682], [2.572, 4.368, 7.901], [6.371, 3.495, 13.216], [0.055, 10.447, 8.943], [0.281, 6.114, 11.186], [7.392, 8.917, 10.219], [10.41, 6.859, 5.079], [5.299, 8.452, 11.799], [3.802, 6.824, 6.256], [8.047, 2.315, 10.001], [9.294, 2.764, 6.144], [7.857, 4.771, 9.604], [5.089, 1.95, 5.872], [6.374, 7.784, 10.793], [4.054, 5.141, 11.808], [7.906, 3.385, 8.745], [2.947, 4.268, 9.463], [3.947, 0.714, 7.774], [3.988, 0.348, 12.098], [9.305, 6.053, 7.295], [10.435, 1.344, 9.756], [6.349, 5.993, 7.25], [1.491, 5.096, 11.474], [4.268, 1.833, 11.549], [7.565, 9.588, 8.744], [6.233, 4.165, 5.314], [0.401, 7.551, 11.901], [6.339, 5.727, 5.644], [6.504, 0.295, 8.519], [4.951, 0.504, 9.004], [1.044, 8.974, 11.495], [2.498, 0.951, 5.629], [7.126, 8.416, 7.725], [6.422, 2.822, 6.181], [9.533, 4.225, 5.419], [9.465, 5.353, 11.646], [5.619, 7.122, 9.516], [2.949, 2.779, 11.569], [4.38, 9.708, 9.781], [5.906, 7.376, 7.956], [2.136, 8.025, 21.479], [9.3, -0.302, 21.204], [0.559, -0.35, 18.921], [9.248, 6.276, 25.27], [3.96, 7.261, 18.274], [2.244, 7.53, 23.686], [5.451, 8.225, 19.86], [2.248, -0.445, 23.88], [3.997, 8.942, 24.169], [5.747, 7.53, 23.688], [6.304, 9.607, 18.137], [0.5, 5.126, 25.694], [3.997, 2.319, 25.641], [9.247, 4.803, 23.884], [0.497, 7.566, 25.642], [5.746, 2.28, 23.684], [7.493, 2.318, 25.64], [7.496, 7.568, 25.645], [3.998, -0.121, 25.694], [0.723, 6.365, 15.201], [2.645, 8.053, 19.625], [5.391, 1.638, 21.084], [3.997, 3.691, 24.169], [0.497, 8.941, 24.172], [4.176, 6.855, 13.756], [10.671, 0.922, 21.792], [0.498, 2.318, 25.639], [7.496, -0.121, 25.699], [2.248, 2.281, 23.684], [5.073, 5.614, 19.151], [7.387, 6.273, 21.421], [3.998, 5.128, 25.697], [6.6, 3.209, 19.266], [9.246, 7.53, 23.688], [5.749, -0.445, 23.88], [9.913, 8.722, 18.005], [4.141, 8.814, 22.052], [5.746, 4.805, 23.881], [3.491, 3.476, 21.949], [7.497, 8.941, 24.174], [5.521, 4.754, 13.778], [2.249, 6.275, 25.268], [4.757, -0.285, 20.632], [4.422, 1.766, 15.193], [2.709, 6.662, 15.319], [9.246, -0.446, 23.885], [8.607, 1.495, 20.044], [5.748, 1.026, 25.268], [7.912, 8.792, 22.048], [9.247, 1.026, 25.269], [5.747, 6.276, 25.27], [7.496, 5.129, 25.694], [3.682, 6.34, 21.58], [2.231, 4.876, 21.405], [6.714, -0.072, 19.928], [0.498, -0.122, 25.695], [2.248, 1.028, 25.268], [0.778, 3.634, 22.03], [9.989, 3.566, 18.972], [5.576, 7.102, 21.552], [7.496, 3.692, 24.169], [4.292, -0.021, 18.728], [0.498, 3.692, 24.169], [1.988, 4.795, 19.344], [1.383, 2.169, 17.431], [9.361, 8.354, 19.978], [9.16, 7.167, 21.61], [2.25, 4.806, 23.878], [1.851, 1.85, 21.722], [3.993, 7.569, 25.64], [9.246, 2.28, 23.686], [2.262, 0.588, 18.684], [6.007, 1.263, 15.207], [0.789, 6.445, 21.466], [7.005, 2.633, 14.457], [9.974, 2.023, 12.243], [6.41, 0.858, 16.842], [0.513, 10.164, 12.499], [9.177, 0.394, 14.153], [2.384, 8.716, 14.773], [2.293, 7.97, 17.029], [9.074, 5.077, 15.748], [6.105, 4.261, 16.807], [8.14, 9.28, 17.571], [10.044, 6.776, 17.406], [8.748, 0.21, 11.554], [10.823, 8.879, 22.032], [5.438, 4.052, 18.33], [0.788, 4.689, 16.934], [4.156, 5.394, 13.378], [7.474, 3.359, 21.816], [2.986, 4.792, 14.117], [3.629, 5.882, 16.835], [0.347, 9.286, 16.23], [7.705, 0.784, 22.278], [1.035, 3.6, 18.379], [6.094, -0.115, 14.282], [7.185, 1.853, 21.034], [10.258, 5.77, 16.255], [1.866, 9.208, 16.13], [5.189, 8.293, 17.201], [9.715, 0.518, 12.817], [2.525, -0.047, 16.684], [2.762, 0.229, 20.8]]}, "run_times": ["melt and quench of 2 cells with the learned potential PET-MAD, 64 runs (176 atoms): 3,109 to 8,227 s each on 4 vCPUs (AMD EPYC, Intel Xeon).", "r²SCAN relaxation, 126 runs (176 atoms): 161 to 2,006 s each on 16 vCPUs (AMD EPYC, Intel Xeon).", "HSE06 single point, 3 runs (176 atoms): 823 to 1,023 s each on 16 vCPUs (AMD EPYC)."]}